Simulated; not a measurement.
{"defect": "a vacancy of Ga", "place": "4.2 Å into the GaN from interface 2, the N face, (000-1), of GaN against Al₀.₅Ga₀.₅N", "stack": "Al₀.₅Ga₀.₅N on GaN(0001)", "series": ["the Ga vacancy in a stack of Al₀.₅Ga₀.₅N on GaN(0001), by its depth at interface 2, the N face, (000-1), of GaN against Al₀.₅Ga₀.₅N"], "model": "The clean cell has 320 atoms and is 12.7 × 11.0 Å in the plane. It repeats 13 Å of GaN and 13 Å of Al₀.₅Ga₀.₅N, with no vacuum. The cell is a coherent (0001) superlattice of 13 Å of GaN and 13 Å of Al₀.₅Ga₀.₅N, with GaN's r²SCAN lattice constant in the plane (a = 3.184 Å). The Al₀.₅Ga₀.₅N is stretched by 1.3%. An alloy is ordered, so that each site's four neighbours have their sublattice's mean composition, and its band edges differ somewhat from a random one's. The stack has no carriers to screen its interfaces' polarisation charges, so each layer has a field, and there is no electron gas. It was built from the ideal lattices, and r²SCAN relaxed its atoms and its period.", "method": "Plane-wave PAW DFT in our DFT code, with waves that fade out about a cutoff of 510 eV and end at 561, the one k-point (¼, ¼, ¼) and 0.01 eV of Gaussian smearing. The meta-GGA r²SCAN and the screened hybrid HSE06 each relaxed all the atoms, at a fixed lattice. The learned potential PET-MAD, which knows no charge, relaxed 86 starts near this site and proposed 32 forms. Rough neutral single points, and then the relaxed states' orbitals, suggested which charges could be stable with the Fermi level between about -0.2 and 3.5 eV on HSE06's scale below. No charge past ±4 was tried, nor past ±2 in a cell that differs from the clean one only by an O atom or an added H. r²SCAN relaxed the likeliest forms, and some that were built by rule, with the charge +4, +3, +2, +1, 0, −1, −2 or −3. In each charge that it held, it also relaxed any new form among the lowest two that another learned potential found from those forms and 32 or more distortions. That search had two rounds, whose starts and forms are counted together, repeats included. The second had more and other distortions, and handed up to twice as many forms to r²SCAN. HSE06 relaxed the lowest of them and further starts, with the charge +4, +3, +2, +1, 0, −1, −2 or −3. Each charge's lowest state was then solved again, in every functional, with a free spin and a search for lower electronic states. A charge counts only if it stays at the defect. Its periodic images are removed by this study's own solution of Komsa and Pasquarello's model, with a Gaussian charge and a fitted dipole between layers of calculated permittivity, lined up at the far atoms. As a check, HSE06 relaxed each state again in a cell of twice the area, without that search. A layer's band edges are calculated apart, in the same functional on a k-mesh, and lined up by the potential at its inner atoms. They are the bulk material's, and lack a thin layer's confinement, though a monolayer's are those of the lone sheet. A crystal's have r²SCAN's shift from spin–orbit coupling, which nothing else has, and a glass's lie in the tails of its bands. No energy has vibrations or temperature.", "known_errors": "Against 10 measured levels of dangling bonds at Si and SiC under SiO₂, HSE06 was 0.58 eV off on average (28% of the gap). That failed our check, as it did no better between like cases than predicting no change. On Si its +1/0 levels were on average 0.31 eV too low (28%), and its 0/−1 levels 0.13 eV too high (12%). On SiC those of a C adatom over a second-layer C, which may not be the measured centre, were 2.01 eV too high (62%). Against 46 measured levels of main-group defects in bulk crystals, placed in the middle of such stacks' channels, HSE06 gave a value for 43, and was 0.13 eV off on average (7% of the gap). That missed our marks, but beat predicting no change between like cases. Against 24 measured levels of transition metals placed likewise, HSE06 was 0.18 eV off on average (13% of the gap). That passed our check. Against 7 measured valence offsets of heterojunctions, HSE06 was 0.12 eV off on average (23% of their size). That missed our marks, but beat predicting no change between like cases. HSE06's isotropic hyperfine couplings were a median of 22% from 9 measured ones. That missed our marks, but beat predicting no change between like cases. A 4×4 k-mesh moved r²SCAN's formation energies of seven defects by up to 0.03 eV (about 1%) in a stack on Si that is 12 Å wide, and a Si vacancy's by 0.18 eV (about 5%) in one of 11 Å. The search for forms had one round unless the method says two, and it can miss a lower one, above all in a glass. After one round, a harder search put some charge over 0.1 eV lower in r²SCAN in 18 of 70 random defects, by 0.55 eV on average (19% of those formation energies) and up to 1.3. After two, a third round did so in 8 of 50 others, by 0.47 eV on average (23% of those formation energies) and up to 1.0. A state with fewer than two unpaired electrons had our DFT code's light search for lower electronic states, and its standard one lowered none of 180 such states. In 139 defects, VASP's r²SCAN levels on the same structures differed by 0.02 eV on average (0.8% of the first layer's HSE06 gap).", "notes": ["In HSE06's charge +4, +3 and +2 a neighbouring N has moved into the vacant site and left its own, which makes another defect. So a level between such a charge and another joins two different defects.", "In charge +4 and +3 the atoms ended in different forms in HSE06 and r²SCAN, so part of their difference is one of structure.", "HSE06's charge +1 has opposed spins, and is a broken-symmetry state."], "conventions": "Edges, levels and orbitals count from each functional's own valence edge of GaN, where that layer comes nearest to the defect. A formation energy has the Fermi level there, and exchanges atoms with α-Ga. A solid element has its r²SCAN structure, a dense k-mesh, and no spin unless it's Cr, Mn, Fe, Co or Ni. A hybrid's energy for a metal is a doubtful zero, as the program often warned there of an unstable state, and its search lowered Co and Ni by 0.1 to 0.3 eV an atom. Atoms keep their numbers in the clean stack. The near atoms' places count from the defect's centre, with z across the layers. Each is at its periodic image nearest that, so a bond may cross the cell's edge. An IAO charge is an atom's charge in our DFT code's intrinsic atomic orbitals. A distortion includes any shift of whole layers against each other, which so small a cell can exaggerate.", "the_site_in_the_clean_stack_in_HSE06": {"atoms": [{"atom": "Ga62", "bonds_angstrom": ["N 1.944", "N 1.944", "N 1.946", "N 1.960"], "bond_angles_degrees": [108.8, 108.8, 109.1, 110.0, 110.1, 110.1], "iao_charge": 0.86}], "distances_between_its_neighbours_angstrom": [3.17, 3.17, 3.18, 3.18, 3.19, 3.19]}, "band_edges_eV": {"HSE06": {"GaN": {"valence": 0.0, "conduction": 3.21}, "Al₀.₅Ga₀.₅N": {"valence": -0.26, "conduction": 3.89}}, "HISS": {"GaN": {"valence": 0.0, "conduction": 4.06}, "Al₀.₅Ga₀.₅N": {"valence": -0.3, "conduction": 4.76}}, "TASK": {"GaN": {"valence": 0.0, "conduction": 3.11}, "Al₀.₅Ga₀.₅N": {"valence": -0.27, "conduction": 3.9}}, "r²SCAN": {"GaN": {"valence": 0.0, "conduction": 2.36}, "Al₀.₅Ga₀.₅N": {"valence": -0.26, "conduction": 3.1}}, "G₀W₀ from HSE06, in the bulk crystal, on HSE06's scale, with no like correction to the defect's levels": {"known_error": "G₀W₀'s edges aren't shown to be better than the hybrids'. It has no vertex terms or vibrations, its gap of Si is 1.41 eV, or 26% over the 1.12 measured at room temperature, and a start from r²SCAN made seven crystals' gaps 6 to 15% narrower.", "GaN": {"valence": -0.8, "conduction": 3.11}, "Al₀.₅Ga₀.₅N": {"valence": -1.13, "conduction": 3.86}}}, "lowest held charges as the Fermi level rises through the gap of GaN": {"HSE06": ["+4", "+3", "0", "−1", "−2", "−3"], "HISS": ["+4", "+3", "+1", "0", "−1", "−2", "−3"], "TASK": ["+3", "0", "−1", "−2", "−3"], "r²SCAN": ["+3", "0", "−1", "−2", "−3"]}, "charge_transition_levels": [{"charges": "+4/+3", "eV": {"HSE06": 0.17, "HISS": 0.53, "TASK": -0.41, "r²SCAN": -0.41}, "against GaN": {"in the gap": ["HSE06", "HISS"], "under the valence edge": ["TASK", "r²SCAN"]}, "in_HSE06": {"both_charges_can_be_the_lowest": true, "mass_weighted_distortion_angstrom_root_u": 2.0, "from the edges of GaN, eV": {"over_valence": 0.17, "under_conduction": 3.04}, "from the edges of Al₀.₅Ga₀.₅N, eV": {"over_valence": 0.44, "under_conduction": 3.71}, "at the fixed atoms of charge +4": {"vertical_level_eV": 1.23, "relaxation_energy_eV": 1.06}, "at the fixed atoms of charge +3": {"vertical_level_eV": -0.72}, "eV in a cell of twice the area": 0.15}}, {"charges": "+3/+2", "eV": {"HSE06": 0.94, "HISS": 1.41, "TASK": 0.44, "r²SCAN": 0.33}, "against GaN": {"in the gap": ["HSE06", "HISS", "TASK", "r²SCAN"]}, "in_HSE06": {"both_charges_can_be_the_lowest": false, "mass_weighted_distortion_angstrom_root_u": 8.3, "from the edges of GaN, eV": {"over_valence": 0.94, "under_conduction": 2.27}, "from the edges of Al₀.₅Ga₀.₅N, eV": {"over_valence": 1.2, "under_conduction": 2.95}, "at the fixed atoms of charge +3": {"vertical_level_eV": 2.21, "relaxation_energy_eV": 1.27}, "at the fixed atoms of charge +2": {"vertical_level_eV": -0.26, "relaxation_energy_eV": 1.2}}}, {"charges": "+3/0", "eV": {"HSE06": 0.86, "HISS": 0.99, "TASK": 0.06, "r²SCAN": 0.11}, "against GaN": {"in the gap": ["HSE06", "HISS", "TASK", "r²SCAN"]}, "in_HSE06": {"both_charges_can_be_the_lowest": true, "mass_weighted_distortion_angstrom_root_u": 11.9, "note": "The two charges differ in their bonds, so the distortion and any relaxation energy include that rebonding, which may have a barrier.", "from the edges of GaN, eV": {"over_valence": 0.86, "under_conduction": 2.35}, "from the edges of Al₀.₅Ga₀.₅N, eV": {"over_valence": 1.12, "under_conduction": 3.03}, "eV in a cell of twice the area": 0.83}}, {"charges": "+2/+1", "eV": {"HSE06": 0.93, "HISS": 0.31, "TASK": -0.33, "r²SCAN": -0.06}, "against GaN": {"in the gap": ["HSE06", "HISS"], "under the valence edge": ["TASK", "r²SCAN"]}, "in_HSE06": {"both_charges_can_be_the_lowest": false, "mass_weighted_distortion_angstrom_root_u": 12.0, "note": "The two charges differ in their bonds, so the distortion and any relaxation energy include that rebonding, which may have a barrier.", "from the edges of GaN, eV": {"over_valence": 0.93, "under_conduction": 2.28}, "from the edges of Al₀.₅Ga₀.₅N, eV": {"over_valence": 1.2, "under_conduction": 2.95}, "at the fixed atoms of charge +2": {"vertical_level_eV": 1.98, "relaxation_energy_eV": 1.05}, "eV in a cell of twice the area": 0.9}}, {"charges": "+1/0", "eV": {"HSE06": 0.7, "HISS": 1.25, "TASK": 0.06, "r²SCAN": 0.05}, "against GaN": {"in the gap": ["HSE06", "HISS", "TASK", "r²SCAN"]}, "in_HSE06": {"both_charges_can_be_the_lowest": false, "mass_weighted_distortion_angstrom_root_u": 1.9, "from the edges of GaN, eV": {"over_valence": 0.7, "under_conduction": 2.51}, "from the edges of Al₀.₅Ga₀.₅N, eV": {"over_valence": 0.96, "under_conduction": 3.19}, "at the fixed atoms of charge +1": {"vertical_level_eV": 1.08, "relaxation_energy_eV": 0.38}, "at the fixed atoms of charge 0": {"vertical_level_eV": 0.22, "relaxation_energy_eV": 0.48}, "eV in a cell of twice the area": 0.7}}, {"charges": "0/−1", "eV": {"HSE06": 1.39, "HISS": 1.8, "TASK": 0.87, "r²SCAN": 0.93}, "against GaN": {"in the gap": ["HSE06", "HISS", "TASK", "r²SCAN"]}, "in_HSE06": {"both_charges_can_be_the_lowest": true, "mass_weighted_distortion_angstrom_root_u": 1.7, "from the edges of GaN, eV": {"over_valence": 1.39, "under_conduction": 1.82}, "from the edges of Al₀.₅Ga₀.₅N, eV": {"over_valence": 1.65, "under_conduction": 2.49}, "at the fixed atoms of charge 0": {"vertical_level_eV": 1.85, "relaxation_energy_eV": 0.46}, "at the fixed atoms of charge −1": {"vertical_level_eV": 0.9, "relaxation_energy_eV": 0.49}, "eV in a cell of twice the area": 1.42}}, {"charges": "−1/−2", "eV": {"HSE06": 1.82, "HISS": 2.27, "TASK": 1.31, "r²SCAN": 1.35}, "against GaN": {"in the gap": ["HSE06", "HISS", "TASK", "r²SCAN"]}, "in_HSE06": {"both_charges_can_be_the_lowest": true, "mass_weighted_distortion_angstrom_root_u": 1.8, "from the edges of GaN, eV": {"over_valence": 1.82, "under_conduction": 1.39}, "from the edges of Al₀.₅Ga₀.₅N, eV": {"over_valence": 2.09, "under_conduction": 2.06}, "at the fixed atoms of charge −1": {"vertical_level_eV": 2.44, "relaxation_energy_eV": 0.61}, "at the fixed atoms of charge −2": {"vertical_level_eV": 1.28, "relaxation_energy_eV": 0.54}, "eV in a cell of twice the area": 1.84}}, {"charges": "−2/−3", "eV": {"HSE06": 2.24, "HISS": 2.7, "TASK": 1.75, "r²SCAN": 1.77}, "against GaN": {"in the gap": ["HSE06", "HISS", "TASK", "r²SCAN"]}, "in_HSE06": {"both_charges_can_be_the_lowest": true, "mass_weighted_distortion_angstrom_root_u": 1.8, "from the edges of GaN, eV": {"over_valence": 2.24, "under_conduction": 0.97}, "from the edges of Al₀.₅Ga₀.₅N, eV": {"over_valence": 2.5, "under_conduction": 1.64}, "at the fixed atoms of charge −2": {"vertical_level_eV": 2.94, "relaxation_energy_eV": 0.7}, "at the fixed atoms of charge −3": {"vertical_level_eV": 1.7, "relaxation_energy_eV": 0.54}, "eV in a cell of twice the area": 2.23}}], "U = E(q+1) + E(q−1) − 2E(q), in eV, by q": {"+3": {"HSE06": 0.77, "HISS": 0.88, "TASK": 0.86, "r²SCAN": 0.74}, "+2": {"HSE06": -0.01, "HISS": -1.1, "TASK": -0.77, "r²SCAN": -0.39}, "+1": {"HSE06": -0.23, "HISS": 0.94, "TASK": 0.39, "r²SCAN": 0.11}, "0": {"HSE06": 0.69, "HISS": 0.55, "TASK": 0.8, "r²SCAN": 0.88}, "−1": {"HSE06": 0.43, "HISS": 0.47, "TASK": 0.45, "r²SCAN": 0.41}, "−2": {"HSE06": 0.42, "HISS": 0.43, "TASK": 0.44, "r²SCAN": 0.42}}, "charge_states": [{"charge": "+4", "formation_energy_eV": {"HSE06": 5.09, "HISS": 4.46, "r²SCAN": 7.54}, "in_HSE06": {"net_spin_moment_mu_B": 1, "atoms": [{"atom": "N34", "bonds_angstrom": {"N41": 1.43, "Ga54": 2.067, "Ga58": 2.153, "Ga18": 2.169}, "bond_angles_degrees": [96.7, 101.2, 101.9, 107.8, 122.6, 123.1], "iao_charge": -0.53, "iao_charge_in_the_clean_stack": -0.85}, {"atom": "N39", "bonds_angstrom": {"N41": 1.432, "Ga51": 2.077, "Ga59": 2.132, "Ga23": 2.169}, "bond_angles_degrees": [96.9, 101.3, 102.3, 108.2, 121.9, 122.9], "iao_charge": -0.53, "iao_charge_in_the_clean_stack": -0.85}, {"atom": "N41", "bonds_angstrom": {"N34": 1.43, "N39": 1.432, "N78": 1.433}, "bond_angles_degrees": [118.1, 118.1, 118.2], "iao_charge": 0.26, "iao_charge_in_the_clean_stack": -0.85}, {"atom": "N78", "bonds_angstrom": {"N41": 1.433, "Ga87": 2.078, "Ga82": 2.082, "Ga89": 2.204}, "bond_angles_degrees": [98.9, 99.1, 102.8, 113.4, 113.5, 125.8], "iao_charge": -0.53, "iao_charge_in_the_clean_stack": -0.85}, {"atom": "Ga25", "bonds_angstrom": {"N14": 1.868, "N5": 1.87, "N1": 1.87}, "bond_angles_degrees": [119.2, 119.3, 121.3], "iao_charge": 0.9, "iao_charge_in_the_clean_stack": 0.85}, {"atom": "Ga49", "bonds_angstrom": {"N37": 1.854, "N45": 1.857, "N65": 1.865}, "bond_angles_degrees": [116.6, 119.1, 119.2], "iao_charge": 0.9, "iao_charge_in_the_clean_stack": 0.85}, {"atom": "Ga53", "bonds_angstrom": {"N33": 1.856, "N48": 1.857, "N69": 1.867}, "bond_angles_degrees": [116.2, 119.1, 120.2], "iao_charge": 0.91, "iao_charge_in_the_clean_stack": 0.85}], "distances_across_the_defect_angstrom": {"N34–N41": 1.43, "N39–N41": 1.43, "N41–N78": 1.43, "N34–N78": 2.46, "N34–N39": 2.46, "N39–N78": 2.46}, "new_bonds_angstrom": {"N34–N41": 1.43, "N39–N41": 1.43, "N41–N78": 1.43}, "broken_bonds_angstrom": {"Ga25–N41": 4.11, "N41–Ga49": 3.92, "N41–Ga53": 3.92}, "largest_move_of_a_host_atom_angstrom": {"within 5 Å": 2.41, "beyond": 0.12}, "hirshfeld_spins": {"N41": 0.42, "N34": 0.11, "N39": 0.11, "N78": 0.1}, "hyperfine_couplings_MHz": [{"atom": "N41", "isotope": "N-14", "isotropic": 62.5, "principal_values": [32.6, 32.6, 122.2]}, {"atom": "Ga54", "isotope": "Ga-69", "isotropic": 70.2, "principal_values": [56.9, 57.9, 95.8]}, {"atom": "Ga51", "isotope": "Ga-69", "isotropic": 66.0, "principal_values": [53.0, 54.0, 91.1]}, {"atom": "N34", "isotope": "N-14", "isotropic": 6.4, "principal_values": [-0.3, 0.4, 19.0]}], "localised_orbitals": [{"eV": -0.86, "spin": "up", "filling": 1.0, "share_on_the_near_atoms": 0.56, "largest_shares": {"N41": 0.18, "N78": 0.1, "N39": 0.1, "N34": 0.09}}, {"eV": 1.08, "spin": "down", "filling": 0.0, "share_on_the_near_atoms": 0.81, "largest_shares": {"N41": 0.33, "N34": 0.09, "N39": 0.09, "N78": 0.09}}, {"eV": 1.72, "spin": "up", "filling": 0.0, "share_on_the_near_atoms": 0.53, "largest_shares": {"Ga49": 0.2, "Ga53": 0.2, "Ga25": 0.08, "N37": 0.04}}, {"eV": 1.79, "spin": "down", "filling": 0.0, "share_on_the_near_atoms": 0.54, "largest_shares": {"Ga49": 0.18, "Ga53": 0.18, "Ga25": 0.07, "N41": 0.07}}], "included_correction_for_periodic_images_eV": 1.42, "near_atoms_angstrom": {"N41": [0.38, 0.22, 0.16], "N34": [1.35, -0.64, -0.45], "N39": [0.13, 1.49, -0.45], "N78": [0.15, 0.09, 1.57], "Ga89": [-1.58, -0.92, 2.5], "Ga59": [-1.58, 2.66, 0.05], "Ga58": [1.53, -2.73, 0.06], "Ga18": [1.54, -0.88, -2.59], "Ga23": [0.02, 1.77, -2.6], "Ga87": [0.05, 1.9, 2.57], "Ga82": [1.68, -0.91, 2.57], "Ga54": [3.23, 0.08, 0.04], "N14": [-0.02, -0.01, -3.24], "Ga51": [1.7, 2.76, 0.04], "Ga53": [-3.54, 0.17, 0.11], "Ga49": [-1.61, -3.16, 0.11], "N69": [-3.17, 0.01, 1.93], "N48": [-3.17, 1.82, -0.66], "N65": [-1.57, -2.76, 1.93], "Ga25": [-1.64, -0.95, -3.22], "N45": [0.0, -3.69, -0.65], "N1": [-1.61, -2.82, -3.28], "N5": [-3.25, 0.0, -3.28], "N33": [-4.8, -0.95, -0.66], "N37": [-3.2, -3.71, -0.66]}}, "change of HSE06's formation energy in a cell of twice the area, eV": 0.1, "higher_forms_without_the_electronic_search": {"HSE06": [{"eV_higher": 0.11, "net_spin_moment_mu_B": 1, "new_bonds_angstrom": {"N39–N41": 1.38, "N41–N78": 1.26}, "broken_bonds_angstrom": {"Ga25–N41": 3.87, "N41–Ga49": 3.79, "N41–Ga53": 3.08, "N78–Ga82": 2.87}}]}}, {"charge": "+3", "formation_energy_eV": {"HSE06": 5.27, "HISS": 4.99, "r²SCAN": 7.13}, "in_HSE06": {"net_spin_moment_mu_B": 0, "atoms": [{"atom": "N34", "bonds_angstrom": {"N41": 1.527, "Ga54": 2.015, "Ga58": 2.087, "Ga18": 2.095}, "bond_angles_degrees": [97.6, 102.5, 103.2, 116.6, 117.0, 117.1], "iao_charge": -0.55, "iao_charge_in_the_clean_stack": -0.85}, {"atom": "N39", "bonds_angstrom": {"N41": 1.532, "Ga51": 2.021, "Ga59": 2.071, "Ga23": 2.095}, "bond_angles_degrees": [97.7, 102.6, 103.5, 116.3, 117.0, 117.0], "iao_charge": -0.55, "iao_charge_in_the_clean_stack": -0.85}, {"atom": "N41", "bonds_angstrom": {"N34": 1.527, "N39": 1.532, "N78": 1.55}, "bond_angles_degrees": [110.9, 110.9, 111.0], "iao_charge": 0.03, "iao_charge_in_the_clean_stack": -0.85}, {"atom": "N78", "bonds_angstrom": {"N41": 1.55, "Ga87": 2.036, "Ga82": 2.038, "Ga89": 2.071}, "bond_angles_degrees": [101.3, 101.4, 103.0, 115.9, 116.4, 116.5], "iao_charge": -0.55, "iao_charge_in_the_clean_stack": -0.85}, {"atom": "Ga25", "bonds_angstrom": {"N14": 1.863, "N5": 1.871, "N1": 1.872}, "bond_angles_degrees": [119.2, 119.3, 120.6], "iao_charge": 0.9, "iao_charge_in_the_clean_stack": 0.85}, {"atom": "Ga49", "bonds_angstrom": {"N45": 1.858, "N37": 1.862, "N65": 1.865}, "bond_angles_degrees": [116.8, 118.4, 118.5], "iao_charge": 0.9, "iao_charge_in_the_clean_stack": 0.85}, {"atom": "Ga53", "bonds_angstrom": {"N48": 1.859, "N33": 1.863, "N69": 1.867}, "bond_angles_degrees": [116.4, 118.5, 119.4], "iao_charge": 0.9, "iao_charge_in_the_clean_stack": 0.85}], "distances_across_the_defect_angstrom": {"N34–N41": 1.53, "N39–N41": 1.53, "N41–N78": 1.55, "N34–N39": 2.52, "N34–N78": 2.54, "N39–N78": 2.54}, "new_bonds_angstrom": {"N34–N41": 1.53, "N39–N41": 1.53, "N41–N78": 1.55}, "broken_bonds_angstrom": {"Ga25–N41": 3.82, "N41–Ga49": 3.66, "N41–Ga53": 3.65}, "largest_move_of_a_host_atom_angstrom": {"within 5 Å": 2.12, "beyond": 0.11}, "localised_orbitals": [{"eV": -0.67, "spin": "both", "filling": 1.0, "share_on_the_near_atoms": 0.62, "largest_shares": {"N41": 0.23, "N39": 0.1, "N34": 0.1, "N78": 0.09}}, {"eV": 2.07, "spin": "both", "filling": 0.0, "share_on_the_near_atoms": 0.57, "largest_shares": {"Ga49": 0.19, "Ga53": 0.19, "Ga25": 0.08, "N41": 0.06}}], "included_correction_for_periodic_images_eV": 0.79, "near_atoms_angstrom": {"N41": [0.15, 0.08, 0.07], "N34": [1.37, -0.67, -0.46], "N39": [0.12, 1.52, -0.46], "N78": [0.11, 0.06, 1.62], "Ga89": [-1.52, -0.88, 2.47], "Ga59": [-1.55, 2.64, 0.04], "Ga58": [1.52, -2.69, 0.04], "Ga23": [0.01, 1.76, -2.54], "Ga18": [1.53, -0.88, -2.54], "Ga87": [0.06, 1.87, 2.55], "Ga82": [1.65, -0.89, 2.55], "Ga54": [3.17, 0.07, 0.04], "Ga51": [1.66, 2.72, 0.04], "N14": [-0.02, -0.01, -3.24], "Ga53": [-3.51, 0.17, 0.1], "Ga49": [-1.6, -3.13, 0.11], "Ga25": [-1.63, -0.94, -3.16], "N69": [-3.16, 0.01, 1.93], "N65": [-1.57, -2.75, 1.94], "N48": [-3.17, 1.83, -0.66], "N45": [0.0, -3.69, -0.65], "N1": [-1.61, -2.81, -3.27], "N5": [-3.24, 0.0, -3.27], "N33": [-4.8, -0.94, -0.65], "N37": [-3.2, -3.71, -0.65]}}, "change of HSE06's formation energy in a cell of twice the area, eV": 0.08, "higher_forms_without_the_electronic_search": {"HSE06": [{"eV_higher": 0.04, "net_spin_moment_mu_B": 0, "new_bonds_angstrom": {"N39–N41": 1.39, "N41–N78": 1.26}, "broken_bonds_angstrom": {"Ga25–N41": 3.84, "N41–Ga49": 3.78, "N41–Ga53": 3.01, "N78–Ga82": 2.88}}], "r²SCAN": [{"eV_higher": 0.07, "net_spin_moment_mu_B": 0, "new_bonds_angstrom": {"N34–N39": 1.55, "N34–N41": 1.55, "N34–N78": 1.59}, "broken_bonds_angstrom": {"Ga18–N34": 3.7, "N34–Ga54": 3.62, "N34–Ga58": 3.62}}, {"eV_higher": 0.25, "net_spin_moment_mu_B": 0, "new_bonds_angstrom": {"N34–N41": 1.39, "N39–N41": 1.39, "N41–N78": 1.32}, "broken_bonds_angstrom": {"Ga25–N41": 3.79, "N41–Ga49": 3.73, "N41–Ga53": 3.7, "N78–Ga89": 2.73}}, {"eV_higher": 2.58, "net_spin_moment_mu_B": 0}]}}, {"charge": "+2", "formation_energy_eV": {"HSE06": 6.21, "HISS": 6.4, "r²SCAN": 7.46}, "in_HSE06": {"net_spin_moment_mu_B": 1, "atoms": [{"atom": "N34", "bonds_angstrom": {"N41": 1.43, "Ga54": 2.054, "Ga18": 2.152, "Ga58": 2.154}, "bond_angles_degrees": [96.0, 102.3, 103.4, 107.6, 122.2, 122.3], "iao_charge": -0.54, "iao_charge_in_the_clean_stack": -0.85}, {"atom": "N39", "bonds_angstrom": {"N41": 1.431, "Ga51": 2.057, "Ga59": 2.144, "Ga23": 2.152}, "bond_angles_degrees": [96.0, 102.4, 102.9, 108.4, 122.0, 122.2], "iao_charge": -0.54, "iao_charge_in_the_clean_stack": -0.85}, {"atom": "N41", "bonds_angstrom": {"N78": 1.425, "N34": 1.43, "N39": 1.431}, "bond_angles_degrees": [118.0, 118.2, 118.7], "iao_charge": 0.27, "iao_charge_in_the_clean_stack": -0.85}, {"atom": "N78", "bonds_angstrom": {"N41": 1.425, "Ga87": 2.055, "Ga82": 2.057, "Ga89": 2.259}, "bond_angles_degrees": [98.7, 99.0, 104.3, 113.2, 113.2, 125.6], "iao_charge": -0.53, "iao_charge_in_the_clean_stack": -0.85}, {"atom": "Ga25", "bonds_angstrom": {"N5": 1.929, "N1": 1.929, "N14": 1.942}, "bond_angles_degrees": [108.2, 108.4, 111.3], "iao_charge": 0.7, "iao_charge_in_the_clean_stack": 0.85}, {"atom": "Ga49", "bonds_angstrom": {"N37": 1.937, "N45": 1.956, "N65": 1.969}, "bond_angles_degrees": [103.4, 108.2, 108.7], "iao_charge": 0.64, "iao_charge_in_the_clean_stack": 0.85}, {"atom": "Ga53", "bonds_angstrom": {"N33": 1.94, "N48": 1.954, "N69": 1.97}, "bond_angles_degrees": [103.4, 108.7, 109.3], "iao_charge": 0.65, "iao_charge_in_the_clean_stack": 0.85}], "distances_across_the_defect_angstrom": {"N41–N78": 1.43, "N34–N41": 1.43, "N39–N41": 1.43, "N34–N78": 2.45, "N39–N78": 2.45, "N34–N39": 2.46}, "new_bonds_angstrom": {"N34–N41": 1.43, "N39–N41": 1.43, "N41–N78": 1.43}, "broken_bonds_angstrom": {"Ga25–N41": 3.67, "N41–Ga49": 3.61, "N41–Ga53": 3.59}, "largest_move_of_a_host_atom_angstrom": {"within 5 Å": 2.46, "beyond": 0.06}, "hirshfeld_spins": {"N41": 0.42, "N78": 0.1, "N34": 0.1, "N39": 0.1}, "hyperfine_couplings_MHz": [{"atom": "N41", "isotope": "N-14", "isotropic": 66.3, "principal_values": [35.3, 35.3, 128.4]}, {"atom": "Ga51", "isotope": "Ga-69", "isotropic": 83.2, "principal_values": [70.5, 71.5, 107.6]}, {"atom": "Ga54", "isotope": "Ga-69", "isotropic": 76.2, "principal_values": [63.6, 64.7, 100.2]}, {"atom": "N78", "isotope": "N-14", "isotropic": 5.9, "principal_values": [-0.3, 0.2, 17.9]}], "localised_orbitals": [{"eV": -0.49, "spin": "up", "filling": 1.0, "share_on_the_near_atoms": 0.55, "largest_shares": {"Ga53": 0.1, "Ga49": 0.1, "Ga25": 0.08, "N41": 0.07}}, {"eV": -0.37, "spin": "down", "filling": 1.0, "share_on_the_near_atoms": 0.49, "largest_shares": {"Ga49": 0.15, "Ga53": 0.15, "Ga25": 0.12, "N37": 0.05}}, {"eV": -0.12, "spin": "up", "filling": 1.0, "share_on_the_near_atoms": 0.62, "largest_shares": {"N41": 0.17, "N78": 0.08, "N34": 0.07, "N39": 0.07}}, {"eV": 1.83, "spin": "down", "filling": 0.0, "share_on_the_near_atoms": 0.81, "largest_shares": {"N41": 0.36, "N78": 0.09, "N34": 0.09, "N39": 0.09}}], "included_correction_for_periodic_images_eV": 0.38, "near_atoms_angstrom": {"N41": [0.41, 0.24, 0.17], "N34": [1.37, -0.62, -0.44], "N78": [0.18, 0.11, 1.57], "N39": [0.15, 1.51, -0.44], "Ga58": [1.5, -2.72, 0.04], "Ga59": [-1.59, 2.66, 0.04], "Ga18": [1.51, -0.87, -2.57], "Ga23": [0.0, 1.76, -2.57], "Ga89": [-1.6, -0.93, 2.5], "Ga53": [-3.15, -0.12, -0.08], "N14": [-0.09, -0.05, -3.16], "Ga49": [-1.68, -2.68, -0.08], "Ga82": [1.67, -0.9, 2.55], "Ga87": [0.05, 1.91, 2.55], "Ga25": [-1.69, -0.98, -2.57], "Ga54": [3.24, 0.09, 0.04], "Ga51": [1.69, 2.79, 0.04], "N48": [-3.14, 1.75, -0.65], "N69": [-3.14, 0.0, 1.88], "N65": [-1.58, -2.73, 1.88], "N45": [-0.06, -3.63, -0.64], "N1": [-1.63, -2.78, -3.25], "N5": [-3.23, -0.03, -3.25], "N33": [-4.81, -0.95, -0.65], "N37": [-3.21, -3.72, -0.65]}}, "change of HSE06's formation energy in a cell of twice the area, eV": 0.03, "higher_forms_without_the_electronic_search": {"HSE06": [{"eV_higher": 0.11, "net_spin_moment_mu_B": 1, "new_bonds_angstrom": {"N39–N41": 1.44, "N41–N78": 1.43}, "broken_bonds_angstrom": {"Ga25–N41": 3.85, "N41–Ga49": 3.68, "N41–Ga53": 2.95}}], "r²SCAN": [{"eV_higher": 0.08, "net_spin_moment_mu_B": 1, "new_bonds_angstrom": {"N39–N41": 1.46, "N41–N78": 1.45}, "broken_bonds_angstrom": {"Ga25–N41": 3.79, "N41–Ga49": 3.64, "N41–Ga53": 2.95}}, {"eV_higher": 0.16, "net_spin_moment_mu_B": 1, "new_bonds_angstrom": {"N34–N39": 1.54, "N34–N41": 1.54, "N34–N78": 1.58}, "broken_bonds_angstrom": {"Ga18–N34": 3.49, "N34–Ga54": 3.44, "N34–Ga58": 3.45}}, {"eV_higher": 0.34, "net_spin_moment_mu_B": 1, "new_bonds_angstrom": {"N41–N78": 1.21}, "broken_bonds_angstrom": {"Ga25–N41": 3.77, "N41–Ga49": 3.21, "N41–Ga53": 3.2}}]}}, {"charge": "+1", "formation_energy_eV": {"HSE06": 7.14, "HISS": 6.71, "r²SCAN": 7.4}, "in_HSE06": {"net_spin_moment_mu_B": 0, "atoms": [{"atom": "N34", "bonds_angstrom": {"Ga54": 1.931, "Ga58": 1.933, "Ga18": 1.948}, "bond_angles_degrees": [114.9, 114.9, 116.6], "iao_charge": -0.58, "iao_charge_in_the_clean_stack": -0.85}, {"atom": "N39", "bonds_angstrom": {"Ga51": 1.931, "Ga59": 1.934, "Ga23": 1.95}, "bond_angles_degrees": [114.9, 114.9, 116.8], "iao_charge": -0.58, "iao_charge_in_the_clean_stack": -0.85}, {"atom": "N41", "bonds_angstrom": {"Ga49": 1.933, "Ga53": 1.934, "Ga25": 1.954}, "bond_angles_degrees": [115.3, 115.3, 116.4], "iao_charge": -0.58, "iao_charge_in_the_clean_stack": -0.85}, {"atom": "N78", "bonds_angstrom": {"Ga89": 1.938, "Ga87": 1.938, "Ga82": 1.939}, "bond_angles_degrees": [115.9, 116.0, 116.1], "iao_charge": -0.58, "iao_charge_in_the_clean_stack": -0.85}], "distances_across_the_defect_angstrom": {"N39–N78": 3.59, "N34–N78": 3.6, "N34–N39": 3.6, "N34–N41": 3.61, "N41–N78": 3.61, "N39–N41": 3.61}, "largest_move_of_a_host_atom_angstrom": {"within 5 Å": 0.26, "beyond": 0.03}, "hirshfeld_spins": {"N41": 0.76, "N39": 0.76, "N34": -0.76, "N78": -0.75}, "localised_orbitals": [{"eV": 1.27, "spin": "up", "filling": 0.0, "share_on_the_near_atoms": 0.8, "largest_shares": {"N78": 0.41, "N34": 0.28}}, {"eV": 1.33, "spin": "down", "filling": 0.0, "share_on_the_near_atoms": 0.82, "largest_shares": {"N39": 0.36, "N41": 0.33}}, {"eV": 1.75, "spin": "up", "filling": 0.0, "share_on_the_near_atoms": 0.82, "largest_shares": {"N34": 0.44, "N78": 0.29}}], "included_correction_for_periodic_images_eV": 0.1, "near_atoms_angstrom": {"N39": [0.01, 2.08, -0.71], "N34": [1.8, -1.04, -0.71], "N41": [-1.81, -1.05, -0.72], "N78": [0.0, 0.0, 2.22], "N14": [0.0, 0.0, -3.2], "Ga59": [-1.64, 2.77, 0.02], "Ga53": [-3.22, 0.03, 0.02], "Ga23": [0.01, 1.84, -2.65], "Ga82": [1.64, -0.95, 2.61], "Ga89": [-1.64, -0.95, 2.61], "Ga18": [1.6, -0.92, -2.65], "Ga58": [1.59, -2.81, 0.02], "Ga54": [3.23, 0.03, 0.02], "Ga87": [0.0, 1.9, 2.61], "Ga49": [-1.59, -2.82, 0.02], "Ga51": [1.65, 2.78, 0.02], "Ga25": [-1.6, -0.93, -2.66]}}, "change of HSE06's formation energy in a cell of twice the area, eV": 0.0, "higher_forms_without_the_electronic_search": {"HSE06": [{"eV_higher": 0.06, "net_spin_moment_mu_B": 4}], "r²SCAN": [{"eV_higher": 0.07, "net_spin_moment_mu_B": 4}, {"eV_higher": 0.51, "net_spin_moment_mu_B": 0, "new_bonds_angstrom": {"N34–N41": 1.55, "N39–N41": 1.55, "N41–N78": 1.59}, "broken_bonds_angstrom": {"Ga25–N41": 3.38, "N41–Ga49": 3.35, "N41–Ga53": 3.33}}, {"eV_higher": 0.55, "net_spin_moment_mu_B": 0, "new_bonds_angstrom": {"N34–N39": 1.39, "N39–N78": 1.4}, "broken_bonds_angstrom": {"Ga23–N39": 3.43, "N39–Ga51": 3.08, "N39–Ga59": 3.4}}, {"eV_higher": 0.68, "net_spin_moment_mu_B": 0, "new_bonds_angstrom": {"N34–N78": 1.21}, "broken_bonds_angstrom": {"Ga18–N34": 3.56, "N34–Ga54": 3.12, "N34–Ga58": 3.14, "N78–Ga82": 2.36}}, {"eV_higher": 0.91, "net_spin_moment_mu_B": 2, "new_bonds_angstrom": {"N34–N41": 1.43, "N39–N41": 1.43}, "broken_bonds_angstrom": {"Ga25–N41": 3.45, "N41–Ga49": 3.59, "N41–Ga53": 3.57}}, {"eV_higher": 1.38, "net_spin_moment_mu_B": 0}, {"eV_higher": 2.06, "net_spin_moment_mu_B": 0, "new_bonds_angstrom": {"N41–N78": 1.29}, "broken_bonds_angstrom": {"Ga25–N41": 3.82, "N41–Ga49": 2.61, "N41–Ga53": 2.49}}, {"eV_higher": 2.31, "net_spin_moment_mu_B": 0, "new_bonds_angstrom": {"N33–N41": 1.68}, "broken_bonds_angstrom": {"N33–Ga61": 2.99}}]}}, {"charge": "0", "formation_energy_eV": {"HSE06": 7.84, "HISS": 7.96, "r²SCAN": 7.45}, "in_HSE06": {"net_spin_moment_mu_B": 3, "atoms": [{"atom": "N34", "bonds_angstrom": {"Ga54": 1.922, "Ga58": 1.924, "Ga18": 1.935}, "bond_angles_degrees": [115.1, 115.1, 116.3], "iao_charge": -0.6, "iao_charge_in_the_clean_stack": -0.85}, {"atom": "N39", "bonds_angstrom": {"Ga51": 1.922, "Ga59": 1.923, "Ga23": 1.935}, "bond_angles_degrees": [115.1, 115.1, 116.3], "iao_charge": -0.6, "iao_charge_in_the_clean_stack": -0.85}, {"atom": "N41", "bonds_angstrom": {"Ga53": 1.924, "Ga49": 1.925, "Ga25": 1.939}, "bond_angles_degrees": [115.5, 115.5, 116.0], "iao_charge": -0.6, "iao_charge_in_the_clean_stack": -0.85}, {"atom": "N78", "bonds_angstrom": {"Ga82": 1.886, "Ga89": 1.887, "Ga87": 1.887}, "bond_angles_degrees": [112.4, 112.5, 112.5], "iao_charge": -0.83, "iao_charge_in_the_clean_stack": -0.85}], "distances_across_the_defect_angstrom": {"N34–N78": 3.44, "N39–N78": 3.44, "N41–N78": 3.45, "N34–N39": 3.58, "N34–N41": 3.59, "N39–N41": 3.59}, "largest_move_of_a_host_atom_angstrom": {"within 5 Å": 0.25, "beyond": 0.03}, "hirshfeld_spins": {"N41": 0.72, "N34": 0.72, "N39": 0.72, "N78": 0.24}, "hyperfine_couplings_MHz": [{"atom": "N41", "isotope": "N-14", "isotropic": 12.2, "principal_values": [-0.3, -0.2, 37.3]}, {"atom": "N34", "isotope": "N-14", "isotropic": 12.3, "principal_values": [-0.1, -0.1, 37.2]}, {"atom": "N39", "isotope": "N-14", "isotropic": 12.3, "principal_values": [-0.2, -0.1, 37.2]}, {"atom": "N78", "isotope": "N-14", "isotropic": 10.4, "principal_values": [6.2, 6.2, 18.8]}], "localised_orbitals": [{"eV": 0.32, "spin": "down", "filling": 1.0, "share_on_the_near_atoms": 0.74, "largest_shares": {"N78": 0.46}}, {"eV": 1.66, "spin": "down", "filling": 0.0, "share_on_the_near_atoms": 0.83, "largest_shares": {"N78": 0.2, "N34": 0.18, "N39": 0.17, "N41": 0.17}}, {"eV": 2.07, "spin": "down", "filling": 0.0, "share_on_the_near_atoms": 0.83, "largest_shares": {"N39": 0.32, "N41": 0.23, "N34": 0.18}}, {"eV": 2.15, "spin": "down", "filling": 0.0, "share_on_the_near_atoms": 0.83, "largest_shares": {"N34": 0.3, "N41": 0.26, "N39": 0.17}}], "included_correction_for_periodic_images_eV": 0.0, "near_atoms_angstrom": {"N78": [0.0, 0.0, 2.04], "N39": [0.0, 2.07, -0.7], "N34": [1.79, -1.03, -0.7], "N41": [-1.8, -1.04, -0.72], "Ga89": [-1.57, -0.91, 2.57], "Ga82": [1.57, -0.91, 2.57], "Ga87": [0.0, 1.81, 2.57], "Ga23": [0.01, 1.84, -2.62], "Ga18": [1.59, -0.92, -2.62], "N14": [0.0, 0.0, -3.21], "Ga53": [-3.21, 0.03, 0.04], "Ga59": [-1.63, 2.76, 0.03], "Ga49": [-1.58, -2.8, 0.03], "Ga54": [3.21, 0.03, 0.04], "Ga51": [1.63, 2.77, 0.04], "Ga58": [1.58, -2.8, 0.03], "Ga25": [-1.6, -0.92, -2.64]}}, "change of HSE06's formation energy in a cell of twice the area, eV": 0.0, "higher_forms_without_the_electronic_search": {"HSE06": [{"eV_higher": 0.12, "net_spin_moment_mu_B": 1}], "r²SCAN": [{"eV_higher": 0.16, "net_spin_moment_mu_B": 1}]}}, {"charge": "−1", "formation_energy_eV": {"HSE06": 9.23, "HISS": 9.77, "r²SCAN": 8.38}, "in_HSE06": {"net_spin_moment_mu_B": 2, "atoms": [{"atom": "N34", "bonds_angstrom": {"Ga54": 1.92, "Ga58": 1.923, "Ga18": 1.93}, "bond_angles_degrees": [115.3, 116.1, 116.6], "iao_charge": -0.58, "iao_charge_in_the_clean_stack": -0.85}, {"atom": "N39", "bonds_angstrom": {"Ga51": 1.92, "Ga59": 1.923, "Ga23": 1.931}, "bond_angles_degrees": [115.4, 116.2, 116.6], "iao_charge": -0.58, "iao_charge_in_the_clean_stack": -0.85}, {"atom": "N41", "bonds_angstrom": {"Ga25": 1.861, "Ga53": 1.862, "Ga49": 1.862}, "bond_angles_degrees": [112.7, 113.0, 113.1], "iao_charge": -0.9, "iao_charge_in_the_clean_stack": -0.85}, {"atom": "N78", "bonds_angstrom": {"Ga82": 1.855, "Ga87": 1.856, "Ga89": 1.866}, "bond_angles_degrees": [113.3, 113.4, 114.4], "iao_charge": -0.9, "iao_charge_in_the_clean_stack": -0.85}], "distances_across_the_defect_angstrom": {"N41–N78": 3.42, "N34–N78": 3.49, "N39–N78": 3.49, "N34–N41": 3.5, "N39–N41": 3.51, "N34–N39": 3.61}, "largest_move_of_a_host_atom_angstrom": {"within 5 Å": 0.26, "beyond": 0.05}, "hirshfeld_spins": {"N39": 0.74, "N34": 0.74}, "hyperfine_couplings_MHz": [{"atom": "N39", "isotope": "N-14", "isotropic": 18.8, "principal_values": [-0.6, -0.4, 57.5]}, {"atom": "N34", "isotope": "N-14", "isotropic": 18.8, "principal_values": [-0.5, -0.3, 57.3]}, {"atom": "N41", "isotope": "N-14", "isotropic": 4.2, "principal_values": [2.3, 2.6, 7.6]}, {"atom": "N78", "isotope": "N-14", "isotropic": 3.5, "principal_values": [1.9, 2.3, 6.1]}], "localised_orbitals": [{"eV": 0.45, "spin": "down", "filling": 1.0, "share_on_the_near_atoms": 0.72, "largest_shares": {"N78": 0.32, "N41": 0.22}}, {"eV": 0.46, "spin": "up", "filling": 1.0, "share_on_the_near_atoms": 0.7, "largest_shares": {"N78": 0.34, "N41": 0.24}}, {"eV": 0.84, "spin": "up", "filling": 1.0, "share_on_the_near_atoms": 0.76, "largest_shares": {"N41": 0.38, "N78": 0.28}}, {"eV": 1.08, "spin": "down", "filling": 1.0, "share_on_the_near_atoms": 0.78, "largest_shares": {"N41": 0.39, "N78": 0.29}}, {"eV": 2.24, "spin": "down", "filling": 0.0, "share_on_the_near_atoms": 0.83, "largest_shares": {"N34": 0.32, "N39": 0.32, "N41": 0.05}}, {"eV": 2.55, "spin": "down", "filling": 0.0, "share_on_the_near_atoms": 0.83, "largest_shares": {"N39": 0.36, "N34": 0.36}}], "included_correction_for_periodic_images_eV": 0.09, "near_atoms_angstrom": {"N41": [-1.7, -0.98, -0.69], "N78": [0.02, 0.01, 2.1], "N34": [1.8, -1.04, -0.71], "N39": [0.0, 2.08, -0.71], "Ga89": [-1.54, -0.89, 2.55], "Ga53": [-3.14, -0.02, 0.0], "Ga49": [-1.59, -2.71, 0.0], "Ga82": [1.56, -0.9, 2.58], "Ga87": [0.0, 1.8, 2.58], "Ga25": [-1.61, -0.93, -2.55], "Ga18": [1.58, -0.91, -2.63], "Ga23": [0.0, 1.82, -2.63], "Ga59": [-1.64, 2.75, 0.03], "Ga58": [1.56, -2.8, 0.03], "Ga54": [3.21, 0.03, 0.04], "Ga51": [1.63, 2.77, 0.04], "N14": [-0.01, 0.0, -3.22]}}, "change of HSE06's formation energy in a cell of twice the area, eV": 0.02, "higher_forms_without_the_electronic_search": {"r²SCAN": [{"eV_higher": 0.64, "net_spin_moment_mu_B": 0}, {"eV_higher": 2.15, "net_spin_moment_mu_B": 0, "new_bonds_angstrom": {"N33–N41": 1.69}, "broken_bonds_angstrom": {"N33–Ga61": 2.96}}, {"eV_higher": 2.5, "net_spin_moment_mu_B": 0, "new_bonds_angstrom": {"N41–Ga89": 2.06, "N78–N105": 1.7}, "broken_bonds_angstrom": {"Ga89–N105": 2.74}}]}}, {"charge": "−2", "formation_energy_eV": {"HSE06": 11.06, "HISS": 12.04, "r²SCAN": 9.73}, "in_HSE06": {"net_spin_moment_mu_B": 1, "atoms": [{"atom": "N34", "bonds_angstrom": {"Ga54": 1.916, "Ga58": 1.92, "Ga18": 1.926}, "bond_angles_degrees": [115.7, 115.8, 117.6], "iao_charge": -0.57, "iao_charge_in_the_clean_stack": -0.85}, {"atom": "N39", "bonds_angstrom": {"Ga51": 1.844, "Ga23": 1.851, "Ga59": 1.853}, "bond_angles_degrees": [112.5, 114.0, 114.3], "iao_charge": -0.91, "iao_charge_in_the_clean_stack": -0.85}, {"atom": "N41", "bonds_angstrom": {"Ga49": 1.847, "Ga53": 1.851, "Ga25": 1.853}, "bond_angles_degrees": [113.2, 114.4, 114.4], "iao_charge": -0.91, "iao_charge_in_the_clean_stack": -0.85}, {"atom": "N78", "bonds_angstrom": {"Ga82": 1.84, "Ga87": 1.848, "Ga89": 1.849}, "bond_angles_degrees": [115.2, 115.7, 115.8], "iao_charge": -0.92, "iao_charge_in_the_clean_stack": -0.85}], "distances_across_the_defect_angstrom": {"N39–N41": 3.47, "N39–N78": 3.48, "N41–N78": 3.5, "N34–N39": 3.52, "N34–N41": 3.54, "N34–N78": 3.55}, "largest_move_of_a_host_atom_angstrom": {"within 5 Å": 0.26, "beyond": 0.08}, "hirshfeld_spins": {"N34": 0.74}, "hyperfine_couplings_MHz": [{"atom": "N34", "isotope": "N-14", "isotropic": 38.4, "principal_values": [-0.5, -0.4, 116.1]}, {"atom": "Ga54", "isotope": "Ga-69", "isotropic": -108.7, "principal_values": [-110.0, -109.7, -106.3]}, {"atom": "Ga58", "isotope": "Ga-69", "isotropic": -105.0, "principal_values": [-106.4, -106.2, -102.5]}, {"atom": "Ga18", "isotope": "Ga-69", "isotropic": -100.9, "principal_values": [-106.1, -102.5, -94.0]}], "localised_orbitals": [{"eV": 1.32, "spin": "up", "filling": 1.0, "share_on_the_near_atoms": 0.77, "largest_shares": {"N78": 0.39, "N41": 0.16, "N39": 0.13}}, {"eV": 1.39, "spin": "down", "filling": 1.0, "share_on_the_near_atoms": 0.78, "largest_shares": {"N78": 0.4, "N41": 0.15, "N39": 0.13}}, {"eV": 1.4, "spin": "up", "filling": 1.0, "share_on_the_near_atoms": 0.78, "largest_shares": {"N39": 0.34, "N41": 0.33}}, {"eV": 1.48, "spin": "down", "filling": 1.0, "share_on_the_near_atoms": 0.79, "largest_shares": {"N39": 0.34, "N41": 0.33}}, {"eV": 2.8, "spin": "down", "filling": 0.0, "share_on_the_near_atoms": 0.83, "largest_shares": {"N34": 0.68}}], "included_correction_for_periodic_images_eV": 0.37, "near_atoms_angstrom": {"N39": [0.02, 1.99, -0.68], "N41": [-1.73, -1.02, -0.69], "N78": [0.02, -0.01, 2.17], "N34": [1.81, -1.04, -0.71], "Ga89": [-1.55, -0.9, 2.55], "Ga23": [0.0, 1.84, -2.52], "Ga87": [0.0, 1.8, 2.55], "Ga59": [-1.55, 2.71, -0.01], "Ga53": [-3.13, -0.02, -0.01], "Ga25": [-1.6, -0.92, -2.54], "Ga51": [1.56, 2.75, 0.0], "Ga82": [1.57, -0.91, 2.59], "Ga49": [-1.6, -2.72, 0.0], "Ga18": [1.57, -0.9, -2.62], "Ga54": [3.2, 0.05, 0.04], "Ga58": [1.56, -2.79, 0.03], "N14": [-0.01, 0.0, -3.22]}}, "change of HSE06's formation energy in a cell of twice the area, eV": 0.04}, {"charge": "−3", "formation_energy_eV": {"HSE06": 13.3, "HISS": 14.74, "r²SCAN": 11.5}, "in_HSE06": {"net_spin_moment_mu_B": 0, "atoms": [{"atom": "N34", "bonds_angstrom": {"Ga54": 1.838, "Ga58": 1.841, "Ga18": 1.846}, "bond_angles_degrees": [113.7, 113.7, 116.0], "iao_charge": -0.92, "iao_charge_in_the_clean_stack": -0.85}, {"atom": "N39", "bonds_angstrom": {"Ga51": 1.839, "Ga59": 1.84, "Ga23": 1.846}, "bond_angles_degrees": [113.7, 113.7, 115.8], "iao_charge": -0.91, "iao_charge_in_the_clean_stack": -0.85}, {"atom": "N41", "bonds_angstrom": {"Ga53": 1.839, "Ga49": 1.841, "Ga25": 1.848}, "bond_angles_degrees": [114.2, 114.2, 115.8], "iao_charge": -0.92, "iao_charge_in_the_clean_stack": -0.85}, {"atom": "N78", "bonds_angstrom": {"Ga82": 1.837, "Ga89": 1.837, "Ga87": 1.837}, "bond_angles_degrees": [117.3, 117.5, 117.6], "iao_charge": -0.92, "iao_charge_in_the_clean_stack": -0.85}], "distances_across_the_defect_angstrom": {"N34–N39": 3.49, "N34–N41": 3.5, "N39–N41": 3.5, "N39–N78": 3.56, "N34–N78": 3.56, "N41–N78": 3.58}, "largest_move_of_a_host_atom_angstrom": {"within 5 Å": 0.3, "beyond": 0.12}, "localised_orbitals": [{"eV": 1.0, "spin": "both", "filling": 1.0, "share_on_the_near_atoms": 0.71, "largest_shares": {"N78": 0.2, "N34": 0.15, "N41": 0.13, "N39": 0.13}}, {"eV": 1.66, "spin": "both", "filling": 1.0, "share_on_the_near_atoms": 0.77, "largest_shares": {"N78": 0.44, "N41": 0.1, "N34": 0.09}}, {"eV": 1.82, "spin": "both", "filling": 1.0, "share_on_the_near_atoms": 0.79, "largest_shares": {"N39": 0.31, "N41": 0.24, "N34": 0.13}}, {"eV": 1.91, "spin": "both", "filling": 1.0, "share_on_the_near_atoms": 0.78, "largest_shares": {"N34": 0.3, "N41": 0.21, "N39": 0.16}}], "included_correction_for_periodic_images_eV": 0.84, "near_atoms_angstrom": {"N39": [0.0, 2.02, -0.68], "N34": [1.75, -1.01, -0.68], "N41": [-1.75, -1.02, -0.69], "N78": [0.0, 0.0, 2.26], "Ga23": [0.01, 1.82, -2.51], "Ga18": [1.58, -0.91, -2.51], "Ga25": [-1.58, -0.92, -2.53], "Ga89": [-1.57, -0.91, 2.55], "Ga87": [0.0, 1.81, 2.55], "Ga82": [1.57, -0.91, 2.55], "Ga53": [-3.13, -0.01, -0.01], "Ga54": [3.14, -0.01, -0.01], "Ga59": [-1.56, 2.73, -0.01], "Ga49": [-1.58, -2.72, -0.01], "Ga51": [1.56, 2.73, -0.01], "Ga58": [1.58, -2.72, -0.01], "N14": [0.0, 0.0, -3.22]}}, "change of HSE06's formation energy in a cell of twice the area, eV": 0.03}], "to_add_to_HSE06's_formation_energies_eV": {"with Ga from GaN that is in equilibrium with the element N": -1.12}, "agreement_of_the_functionals": {"formation_energies_of_one_sign": "8 of 8"}, "run_times": ["r²SCAN relaxation in our DFT code (320 atoms): 85 s on 16 vCPUs (AMD EPYC).", "search of the defect's forms with the learned potential PET-MAD, 2 runs (319 atoms): 451 to 541 s each on 16 vCPUs (AMD EPYC).", "r²SCAN single point with a search for lower states in our DFT code (320 atoms): 108 s on 32 vCPUs (AMD EPYC).", "r²SCAN rough single points on the proposed forms in our DFT code, 4 runs (319 atoms): 308 to 421 s each on 16 vCPUs (Intel Xeon).", "r²SCAN relaxation in our DFT code, 58 runs (319 atoms): 11 to 66 s each on one H100.", "relaxations with a learned potential, and not DFT, 16 runs (319 atoms): 7 to 20 s each on one shared H100.", "r²SCAN single point with a search for lower states in our DFT code, 8 runs (319 atoms): 14 to 39 s each on one H100.", "HSE06 relaxation in our DFT code (320 atoms): 271 s on 32 vCPUs (AMD EPYC).", "HSE06 single point with a search for lower states in our DFT code (320 atoms): 49 s on one H200.", "HSE06 relaxation in our DFT code, 21 runs (319 to 639 atoms): 18 to 126 s each on one H100.", "HSE06 single point with a search for lower states in our DFT code, 21 runs (319 atoms): 50 to 318 s each on one H100.", "HISS single point with a search for lower states in our DFT code, 8 runs (319 atoms): 62 to 167 s each on one H100.", "HISS single point with a search for lower states in our DFT code (320 atoms): 75 s on one H200.", "TASK single point with a search for lower states in our DFT code, 8 runs (319 atoms): 15 to 44 s each on one H100.", "TASK single point with a search for lower states in our DFT code (320 atoms): 121 s on 32 vCPUs (AMD EPYC).", "HSE06 relaxation in our DFT code (640 atoms): 41 s on one H200."]}